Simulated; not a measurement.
{"formula": "Pd2P2O7", "space_group": "C2/c", "property": "electric field gradients and quadrupole couplings", "method": {"name": "r²SCAN", "program": "dft", "known_error": "In our tests on 74 crystals, 83 quadrupole couplings of various elements lay typically 10% from the measured ones, and within 25% four times in five, though small ones can be far off."}, "notes": ["The gradients are for atoms at rest. Vzz is the tensor's principal value of largest size. A coupling is the size of eQVzz/h, for the isotope's tabulated quadrupole moment Q (Stone, IAEA, INDC(NDS)-0833, 2021). A site's number counts its element's sites in the structure's order.", "The remaining notes are on the crystal's structure and ground state.", "In our tests on compounds of Rh, Ir, Pd, Pt or Au with oxygen or a halogen, the gap in r²SCAN was typically 30 to 50% narrower than HSE06's, which may itself be too wide."], "caution": "Some of these results are doubtful; see the notes after them.", "structure": {"cell": {"a": 13.194, "b": 5.317, "c": 8.019, "beta": 97.72}, "sites": [["Pd", "4a", 0, 0, 0], ["Pd", "4c", 0.25, 0.25, 0], ["P", "8f", 0.1094, 0.3759, 0.2684], ["O", "4e", 0, 0.5138, 0.25], ["O", "8f", 0.1115, 0.2513, 0.0915], ["O", "8f", 0.1128, 0.1889, 0.4108], ["O", "8f", 0.1902, 0.4237, 0.788]], "relaxed_in": "r²SCAN", "starting_structure": "a calculated one from the Materials Project"}, "values": {"sites": {"Pd1": {"Vzz_1e21_V_per_m2": null}, "Pd2": {"Vzz_1e21_V_per_m2": null}, "P": {"Vzz_1e21_V_per_m2": 5.05, "asymmetry": 0.8}, "O1": {"Vzz_1e21_V_per_m2": 12.5, "asymmetry": 0.64, "Vzz_axis": "at 27° to its shortest bond (to P)", "isotope": "17O", "quadrupole_coupling_size_MHz": 7.71, "highest_NQR_line_MHz": 2.16}, "O2": {"Vzz_1e21_V_per_m2": -12.6, "asymmetry": 0.32, "Vzz_axis": "at 86° to its shortest bond (to P)", "isotope": "17O", "quadrupole_coupling_size_MHz": 7.81, "highest_NQR_line_MHz": 2.3}, "O3": {"Vzz_1e21_V_per_m2": 10.6, "asymmetry": 0.56, "Vzz_axis": "at 23° to its shortest bond (to P)", "isotope": "17O", "quadrupole_coupling_size_MHz": 6.57, "highest_NQR_line_MHz": 1.87}, "O4": {"Vzz_1e21_V_per_m2": 10.3, "asymmetry": 0.55, "Vzz_axis": "at 21° to its shortest bond (to P)", "isotope": "17O", "quadrupole_coupling_size_MHz": 6.37, "highest_NQR_line_MHz": 1.82}}}, "ground_state": {"method": "r²SCAN", "program": "dft", "energy_above_hull_meV_per_atom": 0, "magnetic_order": "none"}, "notes_on_the_results": {"notes": ["In 10²¹ V/m², Vzz comes out as −27.8 (asymmetry 0.12) at Pd1 and −29.9 (asymmetry 0.03) at Pd2. That isn't given as a value, since it's what is left of large parts that cancel, on which our codes have disagreed.", "By Löwdin's projections, O1's p orbital along the axis of Vzz holds 1.48 electrons, and the two across it 1.79 each on average; O2's p orbital along the axis of Vzz holds 1.86 electrons, and the two across it 1.58 each on average; O3's p orbital along the axis of Vzz holds 1.52 electrons, and the two across it 1.77 each on average. These counts move charge from anions to cations, so they compare only between sites with like neighbours, and to about 0.03 electron. They can explain a change of tens of percent in a gradient, but no smaller one.", "Where the asymmetry is near 1, Vzz's sign and axis say little.", "The remaining notes are on the crystal's structure and ground state.", "Learned potentials relaxed some other structures of this formula and put them higher, and DFT didn't calculate them, so one may still be lower."]}, "run_times": {"this_property": ["r²SCAN single point with electric field gradients (22 atoms, 162 k-points): 20 s on 16 vCPUs (Intel Xeon).", "r²SCAN single point (22 atoms, 162 k-points): 16 s on 16 vCPUs (Intel Xeon).", "Together these used 9.6 vCPU-minutes."]}}